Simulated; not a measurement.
{"series": "on several surfaces: first ZrCp(NMe₂)₃ binds at X–H and loses NMe₂ as HNMe₂; and in this step H₂O replaces the grafted group's NMe₂ with OH, releasing HNMe₂", "what_changes": "the surface", "about": "These values are gathered from the members' own records, and the series may have further members that aren't given here. A pair of members is compared in the methods that have both. The methods disagree on it if two put it in opposite orders, each by more than any stated margin, and it's otherwise too close to tell if one is within that margin. Signs are counted likewise. A percentage is null where the mean size is within the margin. Agreement between methods doesn't show that they're right.", "quantities": [{"quantity": "the barrier from the lowest earlier minimum on the surface to the saddle, in eV"}, {"quantity": "the largest rise on the whole way from the reactants to the products, any desorption included, in eV"}, {"quantity": "the saddle's energy from the gas, in eV"}, {"quantity": "the adsorption energy, in eV", "methods_and_checks": ["Plane-wave PAW DFT on slabs in the DFT code, with no zero-point terms. A learned potential proposed the structures, r²SCAN+rVV10 converged them, and any other method is a single point on those. This sort of step missed our check against measurements. Against 4 measured apparent activation energies, of silanes with silica's OH and of water with Al–CH₃, with zero-point terms added, r²SCAN+rVV10 was off by 0.27 eV on average (31% of their mean size), and too low in 2. On the same structures the error was 0.26 eV (30%) in HSE06-D3(BJ), 0.28 eV (33%) in rev-vdW-DF2, 0.48 eV (56%) in RPBE. Of 5 differences over 0.3 eV between those cases, r²SCAN+rVV10 had the right sign in 3, and was off by 0.45 eV (55%) on average. One reference was measured in supercritical CO₂, and one is our slope through two measured rates. No barrier of a metal precursor, or on a nitride, was checked. As a rough test of energies, one molecule's ligand exchanges in r²SCAN+rVV10 released this share of a whole cycle's measured heat, which includes the film's condensation: 72% for Al₂O₃. RPBE has no dispersion term, so can put a state that dispersion binds, as it does a large adsorbed molecule, far too high. The methods' agreement is therefore also counted without it."], "members": [{"member": "amorphous InGaZnO₄ with 6.9 OH per nm²", "note": "Its own record lists a doubt. Its largest rise ends at a product far above its lowest. It lies at whichever site of one amorphous patch its own search chose, so a difference from another member can be that of their sites.", "r²SCAN+rVV10": -0.99, "HSE06-D3(BJ)": -0.92, "rev-vdW-DF2": -0.88, "RPBE": -0.29}, {"member": "amorphous Ta₂O₅ with 4.7 OH per nm²", "note": "Its own record lists a doubt. It counts from a metastable form of the surface, which other members may not. Its barrier is out of a deeper well, in which a bond has already changed. It lies at whichever site of one amorphous patch its own search chose, so a difference from another member can be that of their sites.", "r²SCAN+rVV10": -1.04, "HSE06-D3(BJ)": -0.98, "rev-vdW-DF2": -0.86, "RPBE": 0.0, "ωB97M-V": -1.03}, {"member": "hydroxylated hexagonal La₂O₃(0001), with 10.0 OH per nm²", "note": "Its own record lists a doubt. In its adsorbed state a bond of the surface's own has already changed.", "r²SCAN+rVV10": -0.88, "HSE06-D3(BJ)": -0.86, "rev-vdW-DF2": -0.78, "RPBE": -0.25, "ωB97M-V": -0.78}, {"member": "hydroxylated monoclinic HfO₂(-111), with 2.3 terminal OH and 2.3 bridging OH per nm²", "note": "Its own record lists a doubt.", "r²SCAN+rVV10": -1.35, "HSE06-D3(BJ)": -1.25, "rev-vdW-DF2": -1.17, "RPBE": -0.6, "ωB97M-V": -1.34}, {"member": "hydroxylated monoclinic ZrO₂(-111), with 4.5 bridging OH per nm²", "note": "Its own record lists a doubt. In its adsorbed state a bond of the surface's own has already changed.", "r²SCAN+rVV10": -1.18, "HSE06-D3(BJ)": -1.15, "rev-vdW-DF2": -1.04, "RPBE": -0.46, "ωB97M-V": -1.14}, {"member": "α-cristobalite SiO₂(101) with 4.9 single silanols per nm²", "note": "Its own record lists a doubt.", "r²SCAN+rVV10": -0.72, "HSE06-D3(BJ)": -0.69, "rev-vdW-DF2": -0.66, "RPBE": -0.28, "ωB97M-V": -0.65}], "agreement": {"margin": 0.03, "all methods but RPBE": {"on_each_member's_sign": {"agree": 6, "disagree": 0}, "on_each_pair's_order": {"agree": 14, "disagree": 0, "too_close_to_tell": 1}}, "all methods": {"on_each_member's_sign": {"agree": 5, "disagree": 0, "too_close_to_tell": 1}, "on_each_pair's_order": {"agree": 10, "disagree": 3, "too_close_to_tell": 2}}, "HSE06-D3(BJ) against r²SCAN+rVV10": {"on_each_member's_sign": {"agree": 6, "disagree": 0}, "on_each_pair's_order": {"agree": 15, "disagree": 0}, "mean_difference": 0.0517, "mean_absolute_difference_as_percent_of_the_mean_size": 5.0, "mean_absolute_difference_in_changes_between_members_as_percent_of_their_mean_size": 13.4}, "rev-vdW-DF2 against r²SCAN+rVV10": {"on_each_member's_sign": {"agree": 6, "disagree": 0}, "on_each_pair's_order": {"agree": 14, "disagree": 0, "too_close_to_tell": 1}, "mean_difference": 0.128, "mean_absolute_difference_as_percent_of_the_mean_size": 12.5, "mean_absolute_difference_in_changes_between_members_as_percent_of_their_mean_size": 21.2}, "ωB97M-V against r²SCAN+rVV10": {"on_each_member's_sign": {"agree": 5, "disagree": 0}, "on_each_pair's_order": {"agree": 10, "disagree": 0}, "mean_difference": 0.046, "mean_absolute_difference_as_percent_of_the_mean_size": 4.4, "mean_absolute_difference_in_changes_between_members_as_percent_of_their_mean_size": 15.4}, "RPBE against r²SCAN+rVV10": {"on_each_member's_sign": {"agree": 5, "disagree": 0, "too_close_to_tell": 1}, "on_each_pair's_order": {"agree": 10, "disagree": 3, "too_close_to_tell": 2}, "mean_difference": 0.713, "mean_absolute_difference_as_percent_of_the_mean_size": 69.5, "mean_absolute_difference_in_changes_between_members_as_percent_of_their_mean_size": 82.4}}}, {"quantity": "the reaction energy, in eV", "methods_and_checks": ["Plane-wave PAW DFT on slabs in the DFT code, with no zero-point terms. A learned potential proposed the structures, r²SCAN+rVV10 converged them, and any other method is a single point on those. This sort of step missed our check against measurements. Against 4 measured apparent activation energies, of silanes with silica's OH and of water with Al–CH₃, with zero-point terms added, r²SCAN+rVV10 was off by 0.27 eV on average (31% of their mean size), and too low in 2. On the same structures the error was 0.26 eV (30%) in HSE06-D3(BJ), 0.28 eV (33%) in rev-vdW-DF2, 0.48 eV (56%) in RPBE. Of 5 differences over 0.3 eV between those cases, r²SCAN+rVV10 had the right sign in 3, and was off by 0.45 eV (55%) on average. One reference was measured in supercritical CO₂, and one is our slope through two measured rates. No barrier of a metal precursor, or on a nitride, was checked. As a rough test of energies, one molecule's ligand exchanges in r²SCAN+rVV10 released this share of a whole cycle's measured heat, which includes the film's condensation: 72% for Al₂O₃. RPBE has no dispersion term, so can put a state that dispersion binds, as it does a large adsorbed molecule, far too high. The methods' agreement is therefore also counted without it."], "members": [{"member": "amorphous InGaZnO₄ with 6.9 OH per nm²", "note": "Its own record lists a doubt. Its largest rise ends at a product far above its lowest. It lies at whichever site of one amorphous patch its own search chose, so a difference from another member can be that of their sites.", "r²SCAN+rVV10": -0.52, "HSE06-D3(BJ)": -0.47, "rev-vdW-DF2": -0.49, "RPBE": -0.89}, {"member": "amorphous Ta₂O₅ with 4.7 OH per nm²", "note": "Its own record lists a doubt. It counts from a metastable form of the surface, which other members may not. Its barrier is out of a deeper well, in which a bond has already changed. It lies at whichever site of one amorphous patch its own search chose, so a difference from another member can be that of their sites.", "r²SCAN+rVV10": -0.53, "HSE06-D3(BJ)": -0.51, "rev-vdW-DF2": -0.49, "RPBE": -0.81, "ωB97M-V": -0.58}, {"member": "hydroxylated hexagonal La₂O₃(0001), with 10.0 OH per nm²", "note": "Its own record lists a doubt.", "r²SCAN+rVV10": -0.95, "HSE06-D3(BJ)": -0.84, "rev-vdW-DF2": -0.9, "RPBE": -1.18, "ωB97M-V": -0.93}, {"member": "hydroxylated monoclinic HfO₂(-111), with 2.3 terminal OH and 2.3 bridging OH per nm²", "note": "Its own record lists a doubt.", "r²SCAN+rVV10": -1.05, "HSE06-D3(BJ)": -0.99, "rev-vdW-DF2": -1.03, "RPBE": -1.74, "ωB97M-V": -1.0}, {"member": "hydroxylated monoclinic ZrO₂(-111), with 4.5 bridging OH per nm²", "note": "Its own record lists a doubt.", "r²SCAN+rVV10": -1.08, "HSE06-D3(BJ)": -1.01, "rev-vdW-DF2": -1.05, "RPBE": -1.66, "ωB97M-V": -1.05}, {"member": "α-cristobalite SiO₂(101) with 4.9 single silanols per nm²", "note": "Its own record lists a doubt.", "r²SCAN+rVV10": -0.61, "HSE06-D3(BJ)": -0.62, "rev-vdW-DF2": -0.58, "RPBE": -0.93, "ωB97M-V": -0.65}], "agreement": {"margin": 0.03, "all methods but RPBE": {"on_each_member's_sign": {"agree": 6, "disagree": 0}, "on_each_pair's_order": {"agree": 13, "disagree": 0, "too_close_to_tell": 2}}, "all methods": {"on_each_member's_sign": {"agree": 6, "disagree": 0}, "on_each_pair's_order": {"agree": 13, "disagree": 2}}, "HSE06-D3(BJ) against r²SCAN+rVV10": {"on_each_member's_sign": {"agree": 6, "disagree": 0}, "on_each_pair's_order": {"agree": 13, "disagree": 0, "too_close_to_tell": 2}, "mean_difference": 0.05, "mean_absolute_difference_as_percent_of_the_mean_size": 6.8, "mean_absolute_difference_in_changes_between_members_as_percent_of_their_mean_size": 16.2}, "rev-vdW-DF2 against r²SCAN+rVV10": {"on_each_member's_sign": {"agree": 6, "disagree": 0}, "on_each_pair's_order": {"agree": 13, "disagree": 0, "too_close_to_tell": 2}, "mean_difference": 0.0333, "mean_absolute_difference_as_percent_of_the_mean_size": 4.2, "mean_absolute_difference_in_changes_between_members_as_percent_of_their_mean_size": 3.8}, "ωB97M-V against r²SCAN+rVV10": {"on_each_member's_sign": {"agree": 5, "disagree": 0}, "on_each_pair's_order": {"agree": 9, "disagree": 0, "too_close_to_tell": 1}, "mean_difference": 0.002, "mean_absolute_difference_as_percent_of_the_mean_size": 4.5, "mean_absolute_difference_in_changes_between_members_as_percent_of_their_mean_size": 17.5}, "RPBE against r²SCAN+rVV10": {"on_each_member's_sign": {"agree": 6, "disagree": 0}, "on_each_pair's_order": {"agree": 13, "disagree": 0, "too_close_to_tell": 2}, "mean_difference": -0.412, "mean_absolute_difference_as_percent_of_the_mean_size": 52.1, "mean_absolute_difference_in_changes_between_members_as_percent_of_their_mean_size": 69.1}}}]}